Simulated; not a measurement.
{"formula": "SrCa4O5", "space_group": "C2/m", "property": "point defect", "of": {"defect": "F on O's site", "site": ["O", "4i", 0.3951, 0, 0.1074]}, "method": {"name": "r²SCAN supercell at one k-point, searched from several starting structures in PBEsol, corrected for its size, and set against HSE06's band edges", "program": "VASP 6.6.1, with our DFT code for the band edges and the permittivity, and pydefect 0.10.1 for the correction"}, "notes": ["Charges from +1 to −1 were calculated, in a supercell of 80 atoms whose images lie 10.9 Å apart. There, at one mean-value k-point, away from Γ, VASP relaxed twelve defect structures with PBEsol, and then, with r²SCAN, the best at each charge that the defect held. A relaxation stops, often at its first step in the second functional, once it is predicted to gain under 4 meV more in the first or 8 meV in the second, and that gain is counted. One that runs out of steps may have up to 50 meV left. The size correction (after Kumagai and Oba) uses a static permittivity of 15.0 to 16.1 by axis. Of three sites it is on the one that is lowest at a charge of +1, by 0.02 and 0.03 eV in PBEsol. Its other charges were started only there, and on another site its levels may differ.", "The remaining notes are on the crystal's structure and ground state.", "The gap in r²SCAN is typically 20 to 30% too narrow, by our tests."], "caution": "Some of these results are doubtful; see the notes after them.", "structure": {"cell": {"a": 11.429, "b": 3.44, "c": 8.452, "beta": 119.49}, "sites": [["Sr", "2a", 0, 0, 0], ["Ca", "4i", 0.1979, 0, 0.7962], ["Ca", "4i", 0.399, 0, 0.5952], ["O", "2c", 0, 0, 0.5], ["O", "4i", 0.2039, 0, 0.3082], ["O", "4i", 0.3951, 0, 0.1074]], "relaxed_in": "r²SCAN", "starting_structure": "a calculated one from the Alexandria database"}, "values": {"host_band_gap_eV": 5.16, "stable_charges": [1, 0], "further_charges_may_be_stable": true, "transition_levels": [{"charges": "+1/0", "above_valence_band_eV": 5.13, "below_conduction_band_eV": 0.03, "kind": "shallow donor"}], "formation_energy_with_fermi_level_at_valence_band_top_eV": {"+1": -3.41, "0": 1.72}, "formation_energy_with_fermi_level_in_mid_gap_eV": -0.83, "growth_for_these_energies": {"favours_the_defect": "most", "chemical_potentials_from_elements_at_0_K_eV": {"F": -6.36, "O": -5.95}, "in_equilibrium_with": ["the phases into which the crystal would decompose, in its place", "elemental Sr", "solid SrO from the Materials Project", "solid SrF₂ from the Materials Project"]}}, "ground_state": {"method": "r²SCAN", "program": "our DFT code", "energy_above_hull_meV_per_atom": 20, "magnetic_order": "none"}, "notes_on_the_results": {"notes": ["Aligned by the mean electrostatic potential, HSE06's valence-band top lies 0.73 eV below r²SCAN's, and its conduction-band bottom 0.37 eV above r²SCAN's, whose gap is 4.06 eV with the supercell's settings. Unless it is said below, a deep level stays put while those edges move, so its depth changes by that edge's shift.", "The level (+1/0) is shallow: no deeper state of its electron was found by a search that began in PBEsol, and a hydrogen-like model with a calculated band mass of 0.55 free-electron masses binds it by roughly 0.032 eV.", "At a charge of +1, it has 4 Ca at 2.46 to 2.59 Å and 2 Sr at 2.57 Å, where O had 4 Ca at 2.37 to 2.48 Å and 2 Sr at 2.51 Å.", "These energies put the crystal 20 meV per atom above its competing phases of other formulas, which is within the functional's error, so it is taken as level with them, which narrows the chemical potentials' range or fixes them.", "At a charge of −1 the extra electrons spread widely from each of the search's usual starting structures that settled in PBEsol, whose conduction band lies too low. So four distorted starting structures were relaxed again at a k-point where that band lies 0.59 eV higher. None gave a settled structure with those electrons localised in the gap. A DX centre isn't ruled out.", "F₂ and O₂ are taken as no richer than at 1000 K and 1 bar, and all else is at 0 K. With the Fermi level less than 3.41 eV above the valence-band top its energy is below zero, so it would form until it had pushed the Fermi level back.", "Only the nearest neighbours are listed, so longer bonds may be left out. HSE06 often makes so wide a gap too narrow, by a few tenths of an eV or, in the widest, by over 2 eV, so levels may lie further from one edge or both than is given, and one just inside the true gap may be missed. The edges' error also passes into the formation energies of charged states, and of those with a shallow or localised carrier."], "on_the_method": {"known_error": "Twenty donors' levels were 0.15 eV from measured ones on average, but the seven deeper than 0.1 eV were 0.4 off and the worst 1.4; formation energies were 0.5 eV off for Schottky and Frenkel pairs, nearly all in halides, and a like calculation of neutral oxygen vacancies was 0.8 eV off."}}, "run_times": {"this_property": ["Our DFT code, r²SCAN single point (10 atoms, 81 k-points): 8 s on 4 vCPUs (AMD EPYC).", "Our DFT code, HSE06 single point (10 atoms, 36 k-points): 27 s on 16 vCPUs (AMD EPYC).", "Our DFT code, r²SCAN single point with band energies (10 atoms, 144 k-points, bands at 4 k-points): 10 s on 4 vCPUs (AMD EPYC).", "Our DFT code, r²SCAN DFPT Γ-point phonons, permittivity and Born charges with their ground state (10 atoms, 81 k-points, further k-points of its own for the field's response): 19 s on 16 vCPUs (AMD EPYC).", "pydefect, finite-size charge corrections, 11 runs: 2 to 3 s each on 4 vCPUs, summing to 23 s.", "Its runs, timed or not, include those on the perfect crystal, and any on an element, but not those behind its hull of competing phases."]}}